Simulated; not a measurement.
{"formula": "C9H5NO3", "space_group": "Pbcn", "property": "effective masses", "method": {"name": "r²SCAN+rVV10 without spin–orbit coupling or phonons, as the bare bands' conductivity masses, averaged over each edge's carriers at 300 K", "program": "The DFT code and BoltzTraP2 26.3.1"}, "notes": ["A carrier's mass is the harmonic mean over directions.", "The distance to the next band is the least at one k-point, among the states within 0.1 eV of the edge.", "A density-of-states mass gives the effective density of states at 300 K, and can lie under the conductivity mass where a band isn't parabolic.", "Values are capped at 50 mₑ. A heavier mass is only rough, and the interpolation's noise can make it far too light.", "Coordinates of k are in the reciprocal axes of the conventional cell."], "caution": "Some of these results are doubtful; see the notes after them.", "structure": {"cell": {"a": 5.107, "b": 18.603, "c": 7.81}, "sites": [["C", "4c", 0, 0.0323, 0.25], ["C", "4c", 0, 0.1432, 0.25], ["C", "4c", 0, 0.8103, 0.25], ["C", "8d", 0.1649, 0.0839, 0.1656], ["C", "8d", 0.192, 0.0781, 0.6644], ["C", "8d", 0.194, 0.1519, 0.6631], ["H", "4c", 0, 0.7521, 0.25], ["H", "8d", 0.1508, 0.3208, 0.0951], ["H", "8d", 0.1643, 0.4548, 0.0995], ["O", "4c", 0, 0.208, 0.25], ["O", "8d", 0.1482, 0.4173, 0.5677], ["N", "4c", 0, 0.9576, 0.25]], "relaxed_in": "r²SCAN+rVV10", "starting_structure": "a measured one from the Crystallography Open Database"}, "values": {"electron_mass_mₑ": 3.5, "electron_masses_by_direction_mₑ": {"along b": 2.3, "along c": 3.6, "along a": 7.5}, "electron_density_of_states_mass_mₑ": 5.9, "effective_density_of_conduction_states_at_300_K_per_cm3": 3.6e+20, "conduction_bottom_at": "near k = (0.33, 0, 0)", "distance_to_the_next_conduction_band_eV": 0.0, "hole_mass_mₑ": 17, "hole_masses_by_direction_mₑ": {"along a": 9.5, "along c": 17, "along b": "over 50"}, "hole_density_of_states_mass_mₑ": 15, "effective_density_of_valence_states_at_300_K_per_cm3": 1.4e+21, "valence_top_at": "Γ", "distance_to_the_next_valence_band_eV": 0.0}, "ground_state": {"method": "r²SCAN+rVV10", "program": "dft", "energy_above_hull_meV_per_atom": 370, "magnetic_order": "none"}, "notes_on_the_results": {"notes": ["Holes, whose edge lies at Γ: 9.49 mₑ along a, 16.8 along c and 67 along b, with a harmonic mean of 16.7. Their density-of-states mass, with all bands and valleys, is 14.5 mₑ. At the edge's own wavevector, the next band lies 0.04 eV lower. Among the states within 0.1 eV of the edge, that vertical distance falls to zero.", "The gap of these bands, 1.45 eV, is well under HSE06's with spin–orbit coupling, 2.58, so their edges may be other states than the real ones, or have other shapes.", "The remaining notes are on the crystal's structure and ground state.", "In our tests on crystals of molecules, so narrow a gap in r²SCAN+rVV10 was typically 25 to 40% narrower than HSE06's, which may itself be too narrow."], "on_the_method": {"known_error": "We have no test on crystals of molecules or on bands as narrow as its electrons' and holes', whose masses depend strongly on the functional, and whose real carriers often hop as small polarons."}}, "run_times": {"this_property": ["r²SCAN+rVV10 single point with band energies, 7 runs (72 atoms, 18 k-points): from 12 s (bands at 24 k-points) to 3.3 min (bands at 320 k-points) on 16 vCPUs, summing to 9.2 min.", "BoltzTraP2, band interpolation and Boltzmann transport (72 atoms, 8 bands, 438 irreducible k-points): 7 s on 4 vCPUs (Intel Xeon).", "Together these used 2.5 vCPU-hours."]}}